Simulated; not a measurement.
{"formula": "CaSbO(AsO4)", "space_group": "P2_12_12_1", "property": "Mössbauer parameters", "of": {"nucleus": "121Sb"}, "method": {"name": "r²SCAN", "program": "dft", "known_error": "In our tests its isomer shifts missed 16 measured ones by 0.5 mm/s on average, and its quadrupole couplings missed 83 measured ones of various elements, three of them Sb's, by 10% in the median."}, "notes": ["The parameters are for atoms at rest. Velocities are for the γ ray of 37.13 keV. The coupling is eQVzz, for the ground level's tabulated quadrupole moment Q of −543 mb (Stone, IAEA, INDC(NDS)-0833, 2021).", "The isomer shift is against InSb, from the density at the nucleus by a straight line that is fitted to the measured shifts of 16 sites. In our tests that line put InSb itself at +0.47 mm/s, and not at zero. How well it ranks similar crystals hasn't been tested.", "Spin–orbit coupling is left out, which can move the gradients at and beside Sb. In our tests it moved some heavy elements' by next to nothing, and Bi's in Bi₂Se₃ by over half.", "The remaining notes are on the crystal's structure and ground state.", "The gap in r²SCAN is typically 20 to 30% too narrow, by our tests."], "structure": {"cell": {"a": 7.287, "b": 7.692, "c": 8.506}, "sites": [["Ca", "4a", 0.0108, 0.1422, 0.1006], ["Sb", "4a", 0.2084, 0.2398, 0.4482], ["As", "4a", 0.0456, 0.4168, 0.7955], ["O", "4a", 0.0394, 0.3475, 0.3071], ["O", "4a", 0.0688, 0.6063, 0.9], ["O", "4a", 0.1173, 0.4487, 0.6069], ["O", "4a", 0.1765, 0.2707, 0.8884], ["O", "4a", 0.1801, 0.8734, 0.6991]], "relaxed_in": "r²SCAN", "starting_structure": "a calculated one from the Materials Project"}, "values": {"sites": {"Sb": {"isomer_shift_mm_per_s": -5.05, "quadrupole_coupling_mm_per_s": 23.85, "Vzz_1e21_V_per_m2": -54.4, "asymmetry": 0.24, "Vzz_axis": "at 20° to its shortest bond (to O)"}}}, "ground_state": {"method": "r²SCAN", "program": "dft", "energy_above_hull_meV_per_atom": 102, "magnetic_order": "none"}, "notes_on_the_results": {"notes": ["By Löwdin's projections, Sb's valence shell holds 1.69 s and 1.84 p electrons, of which the p orbital along the axis of Vzz holds 0.80 electrons, and the two across it 0.52 each on average. These counts move charge from anions to cations, so they compare only between sites with like neighbours, and to about 0.03 electron. In our tests such counts followed large changes of a gradient, but not always those of about 10%. In a few test crystals an s electron was worth about −19 mm/s of shift, and a p electron +1."]}, "run_times": {"this_property": ["r²SCAN single point with electric field gradients (32 atoms, 96 k-points): 37 s on 16 vCPUs (Intel Xeon).", "r²SCAN single point (32 atoms, 96 k-points): 62 s on 16 vCPUs (Intel Xeon).", "Together these used 26 vCPU-minutes."]}}